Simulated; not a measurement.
{"formula": "SrSbSe2F", "space_group": "P4/nmm", "property": "Seebeck coefficient against doping and temperature", "of": {"carriers": "holes"}, "method": {"name": "Boltzmann equation at a constant relaxation time, on r²SCAN's bands with spin–orbit coupling and without rVV10", "program": "The DFT code and BoltzTraP2 26.3.1", "known_error": "In our tests on six undoped semimetals at 300 K, it had the wrong sign in four, and missed the measured coefficients by 9 to 177 μV/K. In later tests with the DFT code on ScAs and WSi₂, whose bands overlap by over 1 eV, it had the right signs, and missed their small coefficients by up to 7 μV/K. In our tests on 18 doped crystals with gaps under 1 eV in r²SCAN, it missed 76 measured coefficients by 24 μV/K in the median, and nine in ten by under 100."}, "notes": ["BoltzTraP2 interpolated the bands from 607 k-points that symmetry leaves distinct, and misses further points near the edges by about 3 meV.", "Each mass is that of one parabolic band with as many holes and the same conductivity or Seebeck coefficient. Those are of the holes alone, and count the undoped crystal's own among them.", "While one sign of carrier conducts, the coefficient depends on how the relaxation time changes with energy, and not on its length. The second set of values has scattering in proportion to the density of states, which in doped crystals missed measurements by more, nearly always falling short, and sometimes had the wrong sign.", "Doping only moves the Fermi level in the static crystal's bands, which is crude at 10²¹ per cm³. Phonon drag and polarons are left out, and whether the crystal can be so doped or so heated isn't calculated.", "The remaining notes are on the crystal's structure and ground state.", "The ground state's two gaps alone don't show whether spin–orbit coupling has inverted the bands."], "caution": "Some of these results are doubtful; see the notes after them.", "values": {"net_doping_per_cm3": [1e+18, 1e+19, 1e+20, 1e+21], "seebeck_coefficient_microvolt_per_K": {"300 K": [37, 96, 39, null], "600 K": [5, 36, 74, null], "900 K": [-32, -15, 79, 89]}, "seebeck_coefficient_with_scattering_by_density_of_states_microvolt_per_K": {"300 K": [57, 67, 5, null], "600 K": [53, 57, 21, null], "900 K": [45, 46, 30, -28]}, "seebeck_coefficient_by_axis_microvolt_per_K": {"a": {"300 K": [37, 96, 39, null], "600 K": [5, 36, 74, null], "900 K": [-32, -15, 79, 89]}, "c": {"300 K": [29, 83, 53, null], "600 K": [-41, -3, 110, null], "900 K": [-71, -46, 138, 150]}}, "conductivity_over_relaxation_time_1e18_per_ohm_m_s": {"300 K": [3.5, 5.3, 21, null], "600 K": [8.2, 8.6, 20, null], "900 K": [14, 14, 20, 78]}, "conductivity_over_relaxation_time_by_axis_1e18_per_ohm_m_s": {"a": {"300 K": [5.2, 7.9, 32, null], "600 K": [12, 13, 30, null], "900 K": [21, 22, 30, 120]}, "c": {"300 K": [0.0017, 0.0025, 0.0072, null], "600 K": [0.0039, 0.0039, 0.0081, null], "900 K": [0.0078, 0.0077, 0.01, 0.12]}}, "undoped_seebeck_coefficient_microvolt_per_K": {"300 K": 21, "600 K": 1, "900 K": -34}, "undoped_seebeck_coefficient_with_scattering_by_density_of_states_microvolt_per_K": {"300 K": 51, "600 K": 53, "900 K": 45}, "undoped_seebeck_coefficient_by_axis_microvolt_per_K": {"a": {"300 K": 21, "600 K": 1, "900 K": -34}, "c": {"300 K": 15, "600 K": -45, "900 K": -74}}, "undoped_conductivity_over_relaxation_time_1e18_per_ohm_m_s": {"300 K": 3.4, "600 K": 8.1, "900 K": 14}, "undoped_conductivity_over_relaxation_time_by_axis_1e18_per_ohm_m_s": {"a": {"300 K": 5.1, "600 K": 12, "900 K": 21}, "c": {"300 K": 0.0017, "600 K": 0.0039, "900 K": 0.0078}}, "undoped_carriers_of_each_sign_per_cm3": {"300 K": 3.8e+18, "600 K": 1.6e+19, "900 K": 3.9e+19}, "fermi_level_below_the_valence_band_top_eV": {"300 K": [-0.01, 0.03, 0.18, null], "600 K": [0.01, 0.02, 0.16, null], "900 K": [0.02, 0.03, 0.14, 0.5]}, "conductivity_mass_in_electron_masses": {"300 K": [0.055, 0.064, 0.13, null], "600 K": [0.095, 0.099, 0.15, null], "900 K": [0.13, 0.14, 0.17, 0.36]}, "seebeck_mass_in_electron_masses": {"300 K": [0.27, 0.26, 0.28, null], "600 K": [0.28, 0.28, 0.3, null], "900 K": [0.32, 0.32, 0.35, 1.1]}, "highest_power_factor_over_relaxation_time_1e10_W_per_m_K2_s": {"300 K": 5.6, "600 K": 28, "900 K": 62}, "doping_at_that_power_factor_per_cm3": {"300 K": 2e+19, "600 K": 8e+20, "900 K": 1e+21}, "seebeck_coefficient_at_that_power_factor_microvolt_per_K": {"300 K": 88, "600 K": 64, "900 K": 89}, "gap_of_these_bands_eV": 0.03}, "structure": {"origin_choice": 2, "cell": {"a": 4.082, "c": 14.319}, "sites": [["Sr", "2c", 0.25, 0.25, 0.099], ["Sb", "2c", 0.25, 0.25, 0.6331], ["Se", "2c", 0.25, 0.25, 0.3894], ["Se", "2c", 0.25, 0.25, 0.8094], ["F", "2a", 0.75, 0.25, 0]], "relaxed_in": "r²SCAN+rVV10", "starting_structure": "a calculated one from the Materials Project"}, "ground_state": {"method": "r²SCAN+rVV10", "program": "dft", "energy_above_hull_meV_per_atom": 0, "magnetic_order": "none"}, "notes_on_the_results": {"notes": ["The undoped crystal's own electrons and holes change the coefficient by 10 μV/K or more up to 10¹⁹ per cm³ at 300 K, up to 10¹⁹ at 600 K and up to 10²⁰ at 900 K, and the second set's often at heavier doping and lower temperature too. Those values, of which some even have their sign reversed, hang on the gap, and on giving electrons and holes the same relaxation time. r²SCAN usually makes a gap too narrow. HSE06 gives these bands a gap of 0.06 eV.", "The bands have a gap of 0.03 eV, against a gap or overlap of under 0.05 eV without spin–orbit coupling. A narrow gap or an overlap can change much with the method, and these results with it.", "Within 0.3 eV of their top, the valence bands have maxima at a point near k = (0.48, 0, 0.5) (4 valleys). Here k is in the reciprocal axes of the conventional cell. Valleys with a barrier of under 15 meV between them count as one.", "If the real crystal has a gap, even HSE06 may leave it too narrow or closed, since the structure was relaxed without one, which can move the bonds that set it.", "The undoped values hang on the gap, and the coefficient above all on the assumption that electrons and holes have the same relaxation time. At 900 K the two sets disagree even in its sign, so the bands alone don't settle it.", "A null Seebeck coefficient at one doping is where the Fermi level would lie over 0.5 eV beyond the gap, which wasn't calculated.", "The values without an axis are for grains of all orientations side by side. It can conduct under 5% as well along c as it does at best, so the coefficient there is of little use, and a few carriers of the other sign can set it.", "The highest power factor is sought among the dopings of 10¹⁷ to 10²¹ per cm³ that give the coefficient the carriers' own sign, and leave the Fermi level within 0.5 eV of the gap. At 600 and 900 K it is still rising at one of those limits. At 300, 600 and 900 K its coefficient is under 100 μV/K in size, so the carriers' own conduction of heat would leave a poor thermoelectric.", "The remaining notes are on the crystal's structure and ground state.", "The ground state's bands, in r²SCAN+rVV10, touch or overlap only slightly, and that functional can close a real gap."]}, "run_times": {"this_property": ["r²SCAN single point, 2 runs (10 atoms): 8 s (36 k-points) and 18 s (243 k-points) on 4 vCPUs (AMD EPYC).", "r²SCAN single point with band energies, 4 runs (10 atoms, 128 k-points): from 14 s (bands at 31 k-points) to 30 s (bands at 80 k-points) on 4 vCPUs (AMD EPYC), summing to 89 s.", "r²SCAN single point with band energies (10 atoms, 128 k-points, bands at 315 k-points): 16 s on 16 vCPUs (AMD EPYC).", "r²SCAN+SOC single point with band energies, 4 runs (10 atoms, 72 k-points): from 17 s (bands at 30 k-points) to 75 s (bands at 245 k-points) on 16 vCPUs (AMD EPYC), summing to 3.1 min.", "BoltzTraP2, band interpolation and Boltzmann transport (10 atoms, 7 bands, 607 irreducible k-points): 23 s on 4 vCPUs (Intel Xeon).", "BoltzTraP2, band interpolation and search for valleys (10 atoms, 7 bands, 607 irreducible k-points): 22 s on 4 vCPUs (Intel Xeon).", "Together these used 64 vCPU-minutes."]}}